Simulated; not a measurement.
{"formula": "AlTaO4", "space_group": "I4_1/a", "property": "relaxed structure and formation energy", "method": {"name": "r²SCAN", "program": "dft", "known_error": "On oxides and halides in our tests, it missed measured formation enthalpies by 0.07 eV per atom and volumes by 1% on average. Its competing phases and elements may have used any of our builds. Put on one zero, their energies agreed within 0.13 meV per atom in nine of ten, but about one magnetic run in fifty ended in another state."}, "notes": ["A learned potential took the relaxation's first steps, and DFT finished it. No distortion of lower symmetry was looked for, except any that an order of spins or orbitals brings, so the crystal may be unstable against one.", "The values with spin–orbit coupling rest on a further run, with no atom moved. All the others leave it out.", "The hull is built from a list of measured and predicted phases of these elements, in the same method. Most of those were relaxed by a learned potential and then loosely by DFT, which in a few left the potential's cell as it was.", "In our tests the cohesive energies of 22 transition metals missed by 0.4 eV per atom on average, and a compound carries its elements' errors in proportion.", "The formation energy is relative to fcc Al, bcc Ta and O₂ molecules.", "In a wide-gap oxide of Ti, V, Nb, Ta, Mo or W, the gap in r²SCAN is typically 0 to 15% below the measured edge of absorption, by our tests."], "values": {"formation_energy_eV_per_atom": -3.151, "energy_above_hull_meV_per_atom": 58, "cohesive_energy_eV_per_atom": 6.97, "band_gap_eV": 4.14, "gap_is_direct": false, "least_direct_gap_eV": 4.18, "density_g_per_cm3": 7.86, "volume_Å3_per_atom": 9.58, "magnetic_order": "none", "formation_energy_with_spin_orbit_eV_per_atom": -3.147, "band_gap_with_spin_orbit_eV": 4.12, "least_direct_gap_with_spin_orbit_eV": 4.17, "dimensions_of_bonding": 3, "is_polar": false, "nearest_neighbours_Å": {"Al–O": 1.78, "Ta–O": 2.0}, "neighbours": {"Al": "4 O at 1.78 Å [AlO₄ tetrahedron, angles 102 to 126°]", "Ta": "8 O (4 at 2.00 and 4 at 2.21 Å) [TaO₈ triangular dodecahedron]", "O": "1 Al at 1.78 Å and 2 Ta at 2.00 and 2.21 Å"}, "shortest_distances_of_other_pairs_Å": {"Al–Ta": 3.37, "Al–Al": 3.48, "Ta–Ta": 3.48}, "lowest_mixture_of_other_formulas": [{"formula": "Ta2O5", "space_group": "C2/c", "share_of_atoms": 0.583, "formation_energy_eV_per_atom": -3.09, "structure_is_by_analogy": true}, {"formula": "Al2O3", "space_group": "R-3c", "share_of_atoms": 0.417, "formation_energy_eV_per_atom": -3.308, "structure_is_from": "the Materials Project"}], "energy_above_that_mixture_meV_per_atom": 30}, "measured": ["Measured on AlTaO4 (alumotantite, Pbcn): density 7.47 g/cm³.", "Measured on TaAlO4 (C2/m): volume 11.73 Å³/atom (diffraction)."], "structure": {"origin_choice": 2, "cell": {"a": 4.763, "c": 10.13}, "sites": [["Al", "4a", 0, 0.25, 0.125], ["Ta", "4b", 0, 0.25, 0.625], ["O", "16f", 0.1849, 0.0276, 0.7959]], "relaxed_in": "r²SCAN", "before_relaxation": {"source": "a calculated one from the Open Quantum Materials Database", "space_group": "C2/c", "cell": {"a": 6.697, "b": 10.113, "c": 4.763, "beta": 134.4}, "sites": [["Al", "4e", 0, 0.1205, 0.25], ["Ta", "4e", 0, 0.626, 0.25], ["O", "8f", 0.1807, 0.205, 0.1539], ["O", "8f", 0.2237, 0.456, 0.2854]]}}, "notes_on_the_results": {"notes": ["The crystal's relaxation began in space group C2/c with 12 atoms in the primitive cell, and ended within 0.03 Å of the higher symmetry of space group I4_1/a.", "Through its 4 O, Al shares corners with 8 Ta. Through its 8 O, Ta shares edges with 4 Ta, and corners with 8 Al.", "The crystal lies 58 meV per atom above another structure of this formula, a measured one (COD 9004254) in space group Pbcn. That structure has a formation energy of −3.209 eV per atom and 10.0 Å³ per atom, and is listed with 24 atoms in its primitive cell. On its own mesh of k-points, that structure's gap is 3.9 eV in r²SCAN.", "No moments survive from a start with parallel spins.", "The band gap is indirect, from Γ to a point near k = (0.01, 0, 0.84). The least direct gap lies at a point near k = (0.01, 0, 0.84). Here k is in the reciprocal axes of the conventional cell."]}, "run_times": {"relaxation_and_ground_state": ["The learned potential PET-MAD, first guess at the structure, which DFT may not use (12 atoms): 15 s on 4 vCPUs (AMD EPYC).", "r²SCAN single point, 2 runs (12 atoms): 5 s (48 k-points) and 10 s (75 k-points, spin-polarised) on 4 vCPUs (AMD EPYC).", "r²SCAN relaxation (12 atoms, 75 k-points, 7 steps): 15 s on 4 vCPUs (AMD EPYC).", "r²SCAN relaxation (12 atoms, 320 k-points, 2 steps): 8 s on 16 vCPUs (AMD EPYC).", "r²SCAN single point with band energies, 4 runs (12 atoms, 75 k-points): from 7 s (bands at 21 k-points) to 15 s (bands at 147 k-points) on 4 vCPUs (AMD EPYC), summing to 37 s.", "r²SCAN+SOC single point with band energies (12 atoms, 48 k-points, bands at 10 k-points): 6 s on 16 vCPUs (AMD EPYC).", "Together these used 9.2 vCPU-minutes."]}}